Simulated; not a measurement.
{"formula": "Rb3Nb2AsSe11", "space_group": "Cc", "property": "an insulator's band gap by Slater's half-occupation idea, a semilocal stand-in for GW", "method": {"name": "the DFT-1/2 method, starting from the crystal as relaxed in r²SCAN+rVV10", "program": "VASP 6.6.1; Quantum ESPRESSO 7.5 for the free atoms' tabulated potentials", "run_in": "PBEsol-1/2", "in_general": "Ferreira, Marques and Teles's method (2008) adds to PBEsol the change in an atom's potential on losing half an electron, cut off to give the widest gap. It is self-consistent, without spin–orbit coupling. Against Tran and Blaha's measured gaps (2017), ours average 0.3 eV too wide for 32 semiconductors (at worst 1.0), and too narrow for five wide-gap oxides (0.5), seven wide-gap halides (1.0), and copper(I) oxide and halides (0.9). Quantum ESPRESSO's atomic code gives that change in the potential, and VASP the levels. Our own scripts trim the change, add it to the PAW data, choose the shells and radii, and find the band edges.", "caveats": ["Its base functional and its rule for d shells were kept here partly because the alternatives overshot measured gaps further, and this crystal may have been among those compared."]}, "caution": "Some of these results are doubtful; see the notes after them.", "structure": {"cell": {"a": 15.099, "b": 13.216, "c": 10.045, "beta": 99.97}, "sites": [["Rb", "4a", 0, 0.0676, 0], ["Rb", "4a", 0.1114, 0.4211, 0.7562], ["Rb", "4a", 0.2482, 0.0783, 0.6703], ["Nb", "4a", 0.1993, 0.2283, 0.2735], ["Nb", "4a", 0.3822, 0.2957, 0.0871], ["As", "4a", 0.4641, 0.1577, 0.8219], ["Se", "4a", 0.0334, 0.168, 0.6738], ["Se", "4a", 0.0882, 0.3101, 0.0775], ["Se", "4a", 0.1176, 0.343, 0.4311], ["Se", "4a", 0.1298, 0.0792, 0.3315], ["Se", "4a", 0.2028, 0.2056, 0.0145], ["Se", "4a", 0.296, 0.4635, 0.0263], ["Se", "4a", 0.3052, 0.4059, 0.2493], ["Se", "4a", 0.3307, 0.2514, 0.4792], ["Se", "4a", 0.3679, 0.1613, 0.2927], ["Se", "4a", 0.3948, 0.3198, 0.8294], ["Se", "4a", 0.3943, 0.1, 0.0102]], "relaxed_in": "r²SCAN+rVV10", "starting_structure": "a measured one from the Crystallography Open Database"}, "values": {"band_gap_in_PBEsol-1/2_in_eV": 1.35, "excess_of_the_least_direct_gap_over_the_band_gap_in_PBEsol-1/2_in_eV": 0.06}, "notes_on_the_results": {"notes": ["Band gap in PBEsol-1/2, by VASP, on the structure that r²SCAN+rVV10 gave: 1.35 eV, indirect, from Γ to a point near k = (0.87, 0.06, −0.52). The least direct gap is 1.40 eV, at a point near k = (0.67, 0, 0.42). Here k is in the reciprocal axes of the conventional cell.", "In plain PBEsol, the valence top's projection on the atoms' orbitals is 84% Se p. A quarter of an electron was taken from Se 4p, since its atoms are bonded to corrected atoms and share the hole with them.", "The radius was scanned on a coarser k-mesh, where plain PBEsol gives a gap of 1.17 eV. With Se 4p's potential cut off at 1.42, 1.66 and 1.94 Å, the gap is 1.29, 1.34 and 1.34 eV, so 1.77 Å was taken, at the peak of a curve through those.", "With the correction, the projection is 87% Se p at the valence top, and 53% Se p, 21% Nb d and 12% As p at the conduction bottom. Both edges have much Se p in them. The correction lowers all of a shell's orbitals alike, so the method is unreliable for such a gap.", "Band gap in r²SCAN+rVV10 itself, by our DFT code in the ground state: 1.43 eV, indirect, from Γ to a point near k = (0.88, 0.06, −0.54)."], "on_the_method": {"caveats": ["With the correction, the projection is 87% Se p at the valence top, and 53% Se p, 21% Nb d and 12% As p at the conduction bottom. Both edges have much Se p in them. The correction lowers all of a shell's orbitals alike, so the method is unreliable for such a gap."]}}, "run_times": {"this_calculation": ["VASP, PBEsol-1/2 ground state and band-edge search, with the coarser runs that choose the correction (34 atoms, 12 k-points): 63 min on 16 vCPUs (Intel Xeon)."]}}